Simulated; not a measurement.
{"formula": "RhOF", "space_group": "P2_1", "property": "orbital make-up of the electronic states", "method": {"name": "r²SCAN, with Löwdin's projections of the states", "program": "our DFT code", "known_error": "In our tests on 61 crystals, our DFT code and VASP agreed within 0.05 eV on a centre and 1 point on a share nine times in ten, but another choice of orbitals often changes a share by 10 to 60% of itself, and typically moves a centre by 0.1 eV, or by 0.3 for an early metal's d and 0.7 for a metal's p."}, "notes": ["Our DFT code projects the states on free atoms' orbitals, made orthogonal by Löwdin's method, and our own script averages over energy, so counts and shares are approximate.", "A shell's centre is the mean energy of the middle 80% of its filled states, over all its element's atoms, and its marks are the means around their 10% and 90% points. Its count includes its share of the bonds, so a formally empty shell has one too.", "What a shell has below the lowest energy that is counted, as in the 2s bands of N, O and F, is left out, so its count can be short.", "Energies are from the valence-band top, and states are counted down to −12 eV. A shell may have gaps between its marks, so its centre is a mean and needn't be a level. Weight in a distant band can pull a mark far out, and the centre too.", "The shares of the highest filled and the lowest empty state are means over any states that are degenerate with them. Those within 0.3 eV can differ, since a flatter band nearby can outweigh that state.", "The rest of the states lies in shells that aren't named, such as most elements' outer s, or in no orbital, as between the atoms. Most metals' empty p shells aren't projected on, so their neighbours' counts and shares take in part of that weight.", "The remaining notes are on the crystal's structure and ground state.", "r²SCAN can choose the wrong magnetic order, or give one to a crystal that really has none."], "caution": "The crystal's structure or ground state is in some doubt; see the notes after the results.", "structure": {"cell": {"a": 4.6, "b": 4.698, "c": 6.437, "beta": 93.01}, "sites": [["Rh", "2a", 0.2162, 0, 0.1266], ["Rh", "2a", 0.2793, 0.9336, 0.6228], ["O", "2a", 0.0666, 0.8007, 0.8737], ["O", "2a", 0.4441, 0.1196, 0.3724], ["F", "2a", 0.0215, 0.7553, 0.3945], ["F", "2a", 0.4955, 0.6407, 0.146]], "relaxed_in": "r²SCAN", "starting_structure": "a calculated one from the Open Quantum Materials Database"}, "values": {"filled_shells": {"Rh 4d": {"electrons_per_atom": 7.2, "centre_eV": -2.88, "lower_mark_eV": -7.2, "upper_mark_eV": -0.8}, "O 2p": {"electrons_per_atom": 4.8, "centre_eV": -4.88, "lower_mark_eV": -7.3, "upper_mark_eV": -1.2}, "F 2p": {"electrons_per_atom": 5.6, "centre_eV": -6.26, "lower_mark_eV": -8.0, "upper_mark_eV": -3.7}}, "shares_within_0.3_eV_of_the_valence_band_top_percent": {"Rh 4d": 56, "O 2p": 39, "F 2p": 2, "the rest": 3}, "shares_within_0.3_eV_of_the_conduction_band_bottom_percent": {"Rh 4d": 66, "O 2p": 25, "F 2p": 4, "the rest": 6}, "shares_of_the_highest_filled_state_percent": {"Rh 4d": 58, "O 2p": 36, "F 2p": 2, "the rest": 4}, "shares_of_the_lowest_empty_state_percent": {"Rh 4d": 77, "O 2p": 7, "F 2p": 4, "the rest": 12}}, "ground_state": {"method": "r²SCAN", "program": "our DFT code", "energy_above_hull_meV_per_atom": 96, "magnetic_order": "antiferromagnetic", "kind_of_order_is_decided_in_this_method": false}, "notes_on_the_results": {"notes": ["The remaining notes are on the crystal's structure and ground state.", "The crystal's relaxation began in space group P4_12_12 with 12 atoms in the primitive cell, and didn't keep that symmetry.", "Against the structure on which the magnetic orders were first compared, the lowest one's relaxation strains the crystal by up to 3.1% and shifts atoms by up to 0.27 Å.", "Without a U, the gap in r²SCAN of a compound with moments on an open d shell can be several times too narrow.", "The ground state leaves out spin–orbit coupling, which is strong on Rh, and can change or remove the moments, and with them the order and any gap."]}, "run_times": {"this_property": ["Our DFT code, r²SCAN single point with density of states (24 atoms, 120 k-points, 648-point k-mesh for the density of states, spin-polarised): 2.1 min on 16 vCPUs (AMD EPYC)."]}}